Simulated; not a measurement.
{"formula": "Sr2PuNbO6", "space_group": "C2/m", "property": "relaxed structure and formation energy", "method": {"name": "r²SCAN", "program": "dft", "known_error": "On compounds of Pa to Cm in our tests, with or without rVV10, it missed over 50 measured formation enthalpies by 0.07 to 0.08 eV per atom and 147 volumes by 2.2% on average."}, "notes": ["The values with spin–orbit coupling rest on a further run, with no atom moved and the spins started along c. All the others leave it out. With Pa to Cm we haven't tested the coupling's effect on the formation energy against measurement, and it can differ much between functionals and between programs.", "The hull is built from a list of measured and predicted phases of these elements, in the same method. Most of those were relaxed by a learned potential and then loosely by DFT, which in a few left the potential's cell as it was.", "In our tests the cohesive energies of 22 transition metals missed by 0.4 eV per atom on average, and a compound carries its elements' errors in proportion.", "In our tests the cohesive energies of Th to Cm missed by up to 1 eV per atom.", "The density takes Pu's mass number as 244.", "A label such as O1 counts that element's sites, in the structure's order.", "Through its 9 O, Sr shares faces with 1 Sr, 1 Pu and 2 Nb, edges with 4 Sr, 3 Pu and 1 Nb, and corners with 6 Sr and 1 Nb. Through its 6 O, Pu shares faces with 2 Sr, edges with 6 Sr, and corners with 6 Nb. Through its 6 O, Nb shares faces with 4 Sr, edges with 2 Sr, and corners with 2 Sr and 6 Pu.", "Our list of phases has no other structure of this formula, so none was compared.", "A partly filled 5f shell has several states in r²SCAN, and a calculation can end in one that is up to 0.1 eV per atom above the lowest, with another gap and another ranking of the magnetic orders.", "The moments on plutonium are the spins alone, without the orbital moment, which opposes the spin and is usually as large or larger. The real moments on plutonium, and their order, may be quite different, or they may vanish. With five 5f electrons plutonium's real moment is about 1 μB at most, and with six it is zero, so a larger spin here doesn't mean a larger real moment.", "Plutonium has no stable isotope, so this crystal is radioactive.", "With spin–orbit coupling a gap in r²SCAN is usually too narrow, so it needn't be nearer the real one than the gap without.", "r²SCAN can choose the wrong magnetic order, or give one to a crystal that really has none."], "caution": "Some of these results are doubtful; see the notes after them.", "values": {"formation_energy_eV_per_atom": -3.232, "energy_above_hull_meV_per_atom": 13, "cohesive_energy_eV_per_atom": 6.26, "band_gap_eV": 0.35, "gap_is_direct": false, "least_direct_gap_eV": 0.4, "density_g_per_cm3": 6.88, "volume_Å3_per_atom": 14.69, "magnetic_order": "ferromagnetic", "kind_of_order_is_decided_in_this_method": false, "net_moment_μB_per_formula_unit": 5.0, "formation_energy_with_spin_orbit_eV_per_atom": -3.226, "band_gap_with_spin_orbit_eV": 0.0, "dimensions_of_bonding": 3, "is_polar": false, "nearest_neighbours_Å": {"Nb–O": 2.0, "Pu–O": 2.29, "Sr–O": 2.52}, "neighbours": {"Sr": "9 O (5 at 2.52 to 2.60 and 4 at 3.02 to 3.28 Å) [3 more O at 3.45 to 3.49 Å]", "Pu": "6 O (4 at 2.29 and 2 at 2.35 Å) [PuO₆ octahedron, angles 84 to 96°]", "Nb": "6 O (4 at 2.00 and 2 at 2.02 Å) [NbO₆ octahedron]", "O1": "1 Nb at 2.02 Å, 1 Pu at 2.35 Å and 3 Sr (1 at 2.52 and 2 at 3.02 Å)", "O2": "1 Nb at 2.00 Å, 1 Pu at 2.29 Å and 3 Sr (1 at 2.56, 1 at 2.60 and 1 at 3.28 Å)"}, "shortest_distances_of_other_pairs_Å": {"Sr–Nb": 3.51, "Sr–Pu": 3.6}, "lowest_mixture_of_other_formulas": [{"formula": "Sr4Nb2O9", "space_group": "P6_3/m", "share_of_atoms": 0.75, "formation_energy_eV_per_atom": -3.182, "structure_is_from": "the Materials Project"}, {"formula": "Pu2O3", "space_group": "Ia-3", "share_of_atoms": 0.25, "formation_energy_eV_per_atom": -3.435, "structure_is_from": "the Materials Project"}], "energy_above_that_mixture_meV_per_atom": 13}, "structure": {"cell": {"a": 10.115, "b": 5.87, "c": 5.955, "beta": 123.85}, "sites": [["Sr", "4i", 0.2454, 0, 0.7276], ["Pu", "2a", 0, 0, 0], ["Nb", "2d", 0, 0.5, 0.5], ["O", "4i", 0.273, 0, 0.1756], ["O", "8j", 0.0581, 0.2619, 0.329]], "relaxed_in": "r²SCAN", "before_relaxation": {"source": "a calculated one from the Open Quantum Materials Database", "space_group": "P-1", "cell": {"a": 5.828, "b": 5.895, "c": 5.954, "alpha": 90.32, "beta": 118.99, "gamma": 119.55}, "sites": [["Sr", "2i", 0.4889, 0.2519, 0.7275], ["Pu", "1a", 0, 0, 0], ["Nb", "1g", 0, 0.5, 0.5], ["O", "2i", 0.0318, 0.8084, 0.3444], ["O", "2i", 0.094, 0.7172, 0.8329], ["O", "2i", 0.4663, 0.6669, 0.6779]]}}, "notes_on_the_results": {"notes": ["DFT reaches this structure both by itself and after a learned potential has taken the relaxation's first steps. No distortion of lower symmetry was looked for, except any that an order of spins or orbitals brings, so the crystal may be unstable against one.", "The crystal's relaxation began in space group P-1 with 10 atoms in the primitive cell, and ended within 0.03 Å of the higher symmetry of space group C2/m.", "The formation energy is relative to fcc Sr (ferromagnetic in r²SCAN, unlike the real metal; the moments lower that metal by about 8 meV per Sr atom), distorted δ-Pu (not its usual form, antiferromagnetic in r²SCAN, unlike the real metal), bcc Nb and O₂ molecules.", "The magnetic order is undecided, since the lowest states are too close to rank with confidence.", "The gap depends on the order: in r²SCAN and on the same k-points, another state, with opposed spins and no net moment, has a gap that is 0.21 eV wider.", "The band gap is indirect, from the zone-boundary point k = (0.5, 0.5, −0.5) to Γ. Both edges of the gap belong to the majority spin. The least direct gap within one spin lies at Γ. r²SCAN puts the filled 5f levels of plutonium too high and the empty ones too low, so the real gap may be much wider than r²SCAN's, as it was by 1.5 to 2 eV in our tests of three dioxides. Here k is in the reciprocal axes of the conventional cell.", "With spin–orbit coupling any gap is at most 0.03 eV."]}, "run_times": {"relaxation_and_ground_state": ["The learned potential PET-OMat, first guess at the structure, which DFT may not use (10 atoms): 7 s on 4 vCPUs (AMD EPYC).", "r²SCAN single point, 6 runs (10 atoms, spin-polarised): from 88 s to 2.8 min (both of those: 4×4×4 k-mesh) on 4 vCPUs (Intel Xeon), summing to 12 min.", "r²SCAN single point, 7 runs (spin-polarised): from 18 s (20 atoms, 40 k-points, light settings) to 4.6 min (10 atoms, 384 k-points) on 16 vCPUs (Intel Xeon), summing to 9.9 min.", "r²SCAN relaxation, 6 runs (spin-polarised): from 95 s (10 atoms, 294 k-points, 2 steps) to 9.7 min (10 atoms, 7×7×7 k-mesh, 11 steps) on 16 vCPUs (Intel Xeon), summing to 25 min.", "r²SCAN relaxation, with its SCF unconverged (10 atoms, 4×4×4 k-mesh, spin-polarised): 43 s on 16 vCPUs (Intel Xeon).", "r²SCAN single point with band energies, 4 runs (10 atoms, spin-polarised): from 46 s (280 k-points, bands at 30 k-points) to 1.8 min (280 k-points, bands at 422 k-points) on 16 vCPUs (Intel Xeon), summing to 5.0 min.", "r²SCAN+SOC single point with band energies (10 atoms, 100 k-points, bands at 16 k-points): 2.3 min on 16 vCPUs (Intel Xeon).", "Together these used 12 vCPU-hours."]}}